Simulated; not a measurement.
{"formula": "MoFeRuZn", "space_group": "F-43m", "property": "magnetic moments under pressure", "method": {"name": "r²SCAN, from cells of slightly less and more volume with the shape and atoms relaxed, at 0 K", "program": "dft", "known_error": "In our tests of r²SCAN on three strongly magnetic metals, the net moment's fall with pressure was within 12% of the measured one in two of them, but three times too small in YFe₂, and in 29 crystals whose d ln m/d ln V was 1 or more, another meta-GGA found no magnetic order in half, and typically differed by a factor of two in the rest."}, "notes": ["The remaining notes are on the crystal's structure and ground state.", "r²SCAN puts the magnetic metals Cr, Fe and Co too low in energy beside many of their compounds, so one that has been made can seem unstable, most of all where that element is among its competing phases.", "r²SCAN can give a metal moments that are too large, or that the real one lacks, and can choose the wrong order."], "caution": "The crystal's structure or ground state is in some doubt; see the notes after the results.", "structure": {"cell": {"a": 6.019}, "sites": [["Mo", "4a", 0, 0, 0], ["Fe", "4c", 0.25, 0.25, 0.25], ["Ru", "4d", 0.75, 0.75, 0.75], ["Zn", "4b", 0.5, 0.5, 0.5]], "relaxed_in": "r²SCAN", "starting_structure": "a calculated one from the Open Quantum Materials Database"}, "values": {"log_moment_slope_with_log_volume": 1.69, "hydrostatic_bulk_modulus_GPa": 202}, "ground_state": {"method": "r²SCAN", "program": "dft", "energy_above_hull_meV_per_atom": 127, "magnetic_order": "antiferromagnetic"}, "notes_on_the_results": {"notes": ["With 2% less and more volume (steps of 0.02 in ln V), and the shape and atoms relaxed, in the same magnetic order, the pressure changes by +4.20 and −3.87 GPa, which is a bulk modulus of 202 GPa.", "The integral of the spin density's size, which is 0.91 μB per atom, changes by −3.50% when squeezed and by +3.24% when stretched, so d ln m/d ln V is 1.69.", "The remaining notes are on the crystal's structure and ground state.", "In its magnetic order, a distortion strains the crystal by up to 0.4%, which is averaged out in the structure that is given."]}, "run_times": {"this_property": ["r²SCAN relaxation in a fixed cell, 7 runs (8 atoms, 768 k-points, spin-polarised, 1 step): 18 to 33 s each on 16 vCPUs (Intel Xeon), summing to 2.8 min."]}}